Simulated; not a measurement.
{"formula": "PuS2Cl2", "space_group": "C2/m", "property": "band gap", "method": {"name": "HSE06, without phonons or spin–orbit coupling", "program": "dft", "known_error": "We have no test on such magnets, and in our tests on four magnetic dioxides of actinides HSE06 missed the measured gap by 0.3 eV on average."}, "notes": ["Whether the gap is direct is judged in the zone of the magnetic cell, which is twice as large as the crystal's primitive cell and folds its bands.", "Spin–orbit coupling, which is left out, splits a partly filled f shell, and may change this gap markedly.", "The remaining notes are on the crystal's structure and ground state.", "A partly filled 5f shell has several states in r²SCAN, and a calculation can end in one that is up to 0.1 eV per atom above the lowest, with another gap and another ranking of the magnetic orders.", "r²SCAN puts the filled 5f levels of plutonium too high and the empty ones too low, so the real gap may be much wider than r²SCAN's, as it was by 1.5 to 2 eV in our tests of three dioxides.", "r²SCAN+rVV10 can choose the wrong magnetic order, or give one to a crystal that really has none."], "caution": "The crystal's structure or ground state is in some doubt; see the notes after the results.", "structure": {"cell": {"a": 6.846, "b": 12.557, "c": 6.69, "beta": 113.5}, "sites": [["Pu", "4g", 0, 0.1505, 0], ["S", "4i", 0.13, 0, 0.3277], ["S", "4i", 0.3233, 0, 0.1619], ["Cl", "8j", 0.2718, 0.3011, 0.2453]], "relaxed_in": "r²SCAN+rVV10", "starting_structure": "a calculated one from the Alexandria database"}, "values": {"band_gap_eV": 1.36, "gap_type": "indirect, but nearly direct", "least_direct_gap_eV": 1.37, "band_gap_with_spin_orbit_eV": null}, "ground_state": {"method": "r²SCAN+rVV10", "program": "dft", "energy_above_hull_meV_per_atom": 51, "band_gap_eV": 0.61, "band_gap_with_spin_orbit_eV": 0.73, "magnetic_order": "antiferromagnetic", "kind_of_order_is_decided_in_this_method": false}, "notes_on_the_results": {"notes": ["HSE06 with spin–orbit coupling isn't set up here for magnets. The change that the coupling makes in r²SCAN+rVV10 would leave a gap of 1.48 eV, but what it does to this partly filled shell there needn't hold in HSE06.", "The remaining notes are on the crystal's structure and ground state.", "The ground state's moments on plutonium are the spins alone, without the orbital moments that spin–orbit coupling brings. The real moments on plutonium, and their order, may be quite different, or they may vanish.", "The magnetic order is undecided, since the lowest states are too close to rank with confidence.", "The gap depends on the order: in r²SCAN+rVV10 and on the same k-points, another state, with a net moment of 4.0 μB per formula unit, has a gap that is 0.10 eV narrower."]}, "run_times": {"this_property": ["HSE06 single point with band energies, 2 runs (20 atoms, 18 k-points, bands at 8 k-points, spin-polarised): 9.8 to 13 min each on 32 vCPUs (AMD EPYC).", "PBEsol+U single point, with its SCF unconverged (20 atoms, 6 k-points, spin-polarised): 65 s on 4 vCPUs (Intel Xeon).", "PBEsol+U single point, 2 runs (20 atoms, 6 k-points, spin-polarised): 47 s to 4.2 min each on 4 vCPUs (Intel Xeon).", "PBEsol+U search for the lowest filling of the orbitals (20 atoms, 6 k-points, spin-polarised, light settings): 4.8 min on 4 vCPUs (Intel Xeon).", "Together these used 13 vCPU-hours."]}}